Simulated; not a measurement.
{"formula": "NaBiCr2O8", "space_group": "I-4m2", "property": "band gap under pressure", "method": {"name": "r²SCAN, from cells of slightly less and more volume with the shape and atoms relaxed, at 0 K", "program": "dft", "known_error": "In our tests of r²SCAN on nine mostly stiff crystals without moments, the gap's dE/d ln V was on average 1.0 eV from the measured one and its dE/dP 7 meV per GPa, though a soft crystal's error per GPa can be many times that."}, "notes": ["The slopes leave out spin–orbit coupling, which can change them.", "The remaining notes are on the crystal's structure and ground state.", "With spin–orbit coupling a gap in r²SCAN is usually too narrow, so it needn't be nearer the real one than the gap without."], "caution": "Some of these results are doubtful; see the notes after them.", "values": {"gap_slope_with_pressure_meV_per_GPa": 10.9, "gap_slope_with_log_volume_eV": -0.83, "least_direct_gap_slope_with_log_volume_eV": -1.47, "hydrostatic_bulk_modulus_GPa": 75.8}, "structure": {"cell": {"a": 7.255, "c": 6.282}, "sites": [["Na", "2a", 0, 0, 0], ["Bi", "2c", 0, 0.5, 0.25], ["Cr", "2b", 0, 0, 0.5], ["Cr", "2d", 0, 0.5, 0.75], ["O", "8i", 0.1821, 0, 0.6547], ["O", "8i", 0.3226, 0, 0.0868]], "relaxed_in": "r²SCAN", "starting_structure": "a calculated one, made by putting other elements into a structure from the Materials Project or the Crystallography Open Database and relaxing it with the learned potential PET-OMat"}, "ground_state": {"method": "r²SCAN", "program": "dft", "energy_above_hull_meV_per_atom": 0, "band_gap_eV": 2.56, "band_gap_with_spin_orbit_eV": 2.45, "magnetic_order": "none"}, "notes_on_the_results": {"notes": ["With 2% less and more volume (steps of 0.02 in ln V), and the shape and atoms relaxed, the pressure changes by +1.60 and −1.43 GPa, which is a bulk modulus of 75.8 GPa. Each 1% of volume changes a by 0.42% and c by 0.16%.", "The r²SCAN gap changes by +15 meV when squeezed and by −18 meV when stretched, so dE/d ln V is −0.83 eV and dE/dP is 10.9 meV per GPa.", "The least direct gap changes by +29 meV when squeezed and by −30 meV when stretched, so its dE/d ln V is −1.47 eV and its dE/dP is 19.4 meV per GPa.", "A slope of under 1 eV in the volume is within the method's error, so even its sign is unsure.", "The remaining notes are on the crystal's structure and ground state.", "Without spin–orbit coupling, a wide gap in r²SCAN of an oxide of Bi is typically within about 10% of the measured edge of absorption."]}, "run_times": {"this_property": ["r²SCAN relaxation in a fixed cell, 5 runs (12 atoms, 6×6×6 k-mesh): from 8 s (1 step) to 15 s (4 steps) on 16 vCPUs (Intel Xeon), summing to 61 s.", "r²SCAN single point with band energies, 3 runs (12 atoms, 4×4×4 k-mesh, bands at 41 k-points): 17 to 19 s each on 4 vCPUs (Intel Xeon), summing to 54 s.", "Together these used 20 vCPU-minutes."]}}